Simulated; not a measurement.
{"formula": "RbSb4F13", "space_group": "I4/m", "property": "electric field gradients and quadrupole couplings", "method": {"name": "r²SCAN+rVV10", "program": "dft", "known_error": "In our tests on 74 crystals, 83 quadrupole couplings of various elements lay typically 10% from the measured ones, and within 25% four times in five, though small ones can be far off."}, "notes": ["The gradients are for atoms at rest. Vzz is the tensor's principal value of largest size. A coupling is the size of eQVzz/h, for the isotope's tabulated quadrupole moment Q (Stone, IAEA, INDC(NDS)-0833, 2021). A site's number counts its element's sites in the structure's order.", "Spin–orbit coupling is left out, which can move the gradients at and beside Sb. In our tests it moved some heavy elements' by next to nothing, and Bi's in Bi₂Se₃ by over half.", "The remaining notes are on the crystal's structure and ground state.", "The gap of a halide in r²SCAN+rVV10 is typically 25 to 35% too narrow, by our tests."], "caution": "The crystal's structure or ground state is in some doubt; see the notes after the results.", "structure": {"cell": {"a": 9.95, "c": 5.753}, "sites": [["Rb", "2a", 0, 0, 0], ["Sb", "8h", 0.2233, 0.4976, 0], ["F", "2b", 0, 0, 0.5], ["F", "8h", 0.0654, 0.6178, 0], ["F", "16i", 0.1151, 0.2087, 0.2596]], "relaxed_in": "r²SCAN+rVV10", "starting_structure": "a calculated one from the Materials Cloud three-dimensional crystals database, as copied in the data set Massive Atomic Diversity"}, "values": {"sites": {"Rb": {"Vzz_1e21_V_per_m2": -3.07, "asymmetry": 0.0, "isotope": "87Rb", "quadrupole_coupling_size_MHz": 9.9, "highest_NQR_line_MHz": 4.95}, "Sb": {"Vzz_1e21_V_per_m2": -37.5, "asymmetry": 0.14, "Vzz_axis": "at right angles to c", "isotope": "121Sb", "quadrupole_coupling_size_MHz": 492, "highest_NQR_line_MHz": 147}, "F1": {"Vzz_1e21_V_per_m2": -5.86, "asymmetry": 0.0}, "F2": {"Vzz_1e21_V_per_m2": 10.1, "asymmetry": 0.41}, "F3": {"Vzz_1e21_V_per_m2": 11.8, "asymmetry": 0.15}}}, "ground_state": {"method": "r²SCAN+rVV10", "program": "dft", "energy_above_hull_meV_per_atom": 71, "magnetic_order": "none"}, "notes_on_the_results": {"notes": ["Among the atoms of Sb, Vzz lies along 2 different directions.", "By Löwdin's projections, Sb's p orbital along the axis of Vzz holds 0.67 electrons, and the two across it 0.41 each on average. These counts move charge from anions to cations, so they compare only between sites with like neighbours, and to about 0.03 electron. In our tests such counts followed large changes of a gradient, but not always those of about 10%.", "The remaining notes are on the crystal's structure and ground state.", "The crystal lies 71 meV per atom above another structure of this formula, one built by analogy with a form of KSb₄F₁₃, in space group I-4."]}, "run_times": {"this_property": ["r²SCAN+rVV10 single point with electric field gradients (18 atoms, 160 k-points): 7 s on 16 vCPUs (AMD EPYC).", "r²SCAN+rVV10 single point (18 atoms, 160 k-points): 11 s on 16 vCPUs (AMD EPYC).", "Together these used 4.8 vCPU-minutes."]}}